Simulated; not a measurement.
{"material": "amorphous Hf₅₃Zr₄₇ oxide", "nominal_atomic_percent": {"Hf": 17.67, "O": 66.67, "Zr": 15.67}, "how_its_cells_were_made": "The learned potential PET-MAD-S 1.6 cooled 6 melts of about 102 atoms (starting temperature 4100 to 4500 K) at 91 to 280 K/ps, with its pressure corrected to DFT's, to 45% of their starting temperature, and then to 300 K in a few ps. VASP, in r²SCAN+rVV10 without spin, then relaxed each glass's atoms and volume at 0 K. Springs kept the hot anions from pairing. So fast a quench leaves more disorder than a real glass has, and the composition may really crystallise or unmix.", "cell": "Number 6 of 6. One cell's values scatter about the glass's.", "atoms_in_the_cell": {"Hf": 18, "O": 68, "Zr": 16}, "structure": {"method": "A learned potential's quench, last relaxed in r²SCAN+rVV10 by our DFT code.", "cubic_cell_side_angstrom": 10.765, "positions_angstrom": {"Hf": [[9.9, 4.17, 0.76], [9.22, 0.87, 8.85], [7.12, 6.11, 0.39], [2.41, 1.19, 3.28], [1.1, 3.66, 8.27], [8.94, 5.21, 8.43], [2.61, 6.9, 7.02], [5.64, 8.27, 6.28], [7.23, 10.34, 0.59], [4.38, 2.62, 8.13], [5.5, 1.44, 3.09], [10.45, 8.19, 6.48], [4.45, 9.15, 3.55], [10.27, 5.01, 5.19], [2.24, 3.32, 1.06], [3.93, 0.45, 0.33], [5.23, 4.56, 2.63], [4.1, 5.36, 10.12]], "O": [[0.59, 0.38, 3.18], [1.87, 3.09, 3.1], [10.15, 8.29, 10.14], [7.73, 10.29, 9.4], [4.54, 6.52, 6.49], [7.71, 8.26, 0.38], [2.63, 10.04, 4.41], [0.9, 4.9, 1.48], [2.14, 1.15, 1.14], [6.66, 3.04, 2.61], [9.51, 6.86, 5.22], [8.37, 1.59, 10.58], [8.49, 8.11, 3.12], [0.43, 2.62, 0.34], [2.54, 2.22, 7.52], [5.25, 6.99, 10.56], [9.93, 2.98, 5.23], [1.32, 10.36, 7.22], [4.33, 2.1, 10.09], [3.44, 5.18, 1.39], [8.55, 1.02, 6.91], [3.7, 8.79, 7.26], [8.92, 10.3, 1.73], [4.89, 10.03, 5.34], [9.3, 7.1, 7.75], [9.43, 2.6, 2.12], [1.44, 7.69, 5.49], [9.04, 0.91, 4.21], [7.81, 4.3, 7.13], [10.63, 2.06, 7.86], [1.62, 1.62, 5.3], [3.24, 6.83, 9.04], [6.0, 1.17, 0.92], [10.26, 9.61, 4.98], [10.51, 4.54, 9.59], [1.04, 7.75, 8.02], [7.04, 6.78, 6.12], [4.14, 2.66, 2.07], [3.72, 4.92, 3.96], [2.52, 4.02, 9.8], [4.66, 3.48, 6.27], [7.36, 9.64, 5.82], [6.53, 2.07, 8.45], [6.32, 4.79, 4.54], [0.57, 9.36, 1.56], [6.43, 10.27, 2.89], [9.11, 6.09, 1.06], [4.69, 0.71, 7.42], [6.2, 8.59, 8.21], [5.19, 4.48, 8.66], [3.97, 1.73, 4.54], [0.39, 7.19, 2.82], [5.28, 9.7, 0.03], [2.35, 4.8, 6.99], [6.68, 1.67, 4.81], [6.49, 6.12, 2.33], [1.33, 5.05, 4.58], [10.71, 0.21, 10.08], [5.79, 7.86, 4.19], [10.56, 4.84, 7.14], [7.51, 6.45, 9.2], [4.02, 0.01, 2.37], [2.87, 9.86, 9.86], [5.71, 4.46, 0.48], [8.07, 4.24, 10.37], [9.77, 9.66, 7.94], [2.96, 7.86, 3.01], [8.84, 4.84, 3.72]], "Zr": [[9.74, 8.06, 1.36], [6.62, 2.72, 10.35], [6.61, 0.71, 6.55], [4.5, 8.49, 9.32], [10.6, 0.82, 1.31], [2.85, 3.58, 5.24], [3.02, 0.15, 6.34], [0.91, 9.44, 9.14], [1.05, 8.99, 3.58], [8.18, 9.89, 3.96], [2.06, 5.94, 2.87], [8.36, 2.83, 3.81], [6.01, 5.0, 6.56], [10.43, 1.1, 5.8], [8.32, 8.34, 9.02], [7.56, 6.5, 4.15]]}}, "density": {"method": "The volume that VASP's r²SCAN+rVV10 gave after the learned potential's quench.", "known_error": "It was 4% from the measured density (root mean square) in 45 oxide glasses and dense films.", "g_per_cm3": 7.67}, "thermal_conductivity": {"method": "Calculated by the harmonic theory of Allen and Feldman, in r²SCAN+rVV10 without spin, by our plane-wave PAW DFT code. That relaxed the cell's atoms again at its volume, to 0.003 eV/Å, and found its force constants by perturbation theory, at 500 eV and Γ. They were interpolated to 4×4×4 wavevectors, with the long-ranged forces of the Born charges. A mode's diffusivity sums its couplings to the others by the heat flux, and we gave that sum's delta function a Gaussian's standard deviation of 1.1 meV, which is four spacings of the lower half of the modes. The modes have Bose–Einstein statistics, and the structure is frozen at every temperature. Anharmonicity, the long free paths of sound waves, any electrons' heat and a film's interfaces are left out.", "known_error": "It usually reads low, and it failed its check on films. For about 55 bulk oxide glasses at room temperature, it gave a median 0.8 of the measured value, and 0.65 to 1.1 for eight in ten. About a quarter of those were measured as diffusivities, which we multiplied by our own heat capacities. For 19 oxide and nitride films the median was 0.8 too, but that range was 0.5 to 1.6, and it predicted the changes between one laboratory's films no better than assuming none. In–Zn and In–Ga–Zn oxides read 0.45 to 0.75, and no oxide of Hf or Zr could be checked. Other temperatures are nearly unchecked, and the cold values can be much lower still, as Si₃N₄'s was at 100 K.", "at_300_k_w_per_m_k": 0.911, "along_x_y_and_z_at_300_k_w_per_m_k": [0.957, 0.902, 0.873], "by_temperature_w_per_m_k": {"100 K": 0.443, "150 K": 0.619, "200 K": 0.75, "250 K": 0.844, "300 K": 0.911, "400 K": 0.993, "500 K": 1.04, "600 K": 1.07}}, "dielectric_response": {"method": "Perturbation theory in r²SCAN+rVV10 by our DFT code, on a shifted 2×2×2 mesh, with the ions' part from the harmonic modes at Γ. One soft mode can dominate that part in a cell.", "known_error": "These weren't themselves checked against measurements. In 356 oxide cells both constants were a median 2% above those of a method in VASP, whose static constant erred by about 25% against measured oxides. That one was 1.6 to 1.8 times too high for five of nine films with much La or Zr, and only 0.4 to 0.6 of the four highest measured constants, those of Nb₂O₅, SrTa₂O₆, LaLuO₃ and a bismuth borate.", "electronic_dielectric_constant": 4.6, "static_dielectric_constant": 21.6, "mean_born_charges_e": {"Hf": 4.95, "O": -2.53, "Zr": 5.2}}, "notes_on_the_results": {"remarks": ["1 of the 6 melts showed Bragg peaks at first, and ended amorphous only when cooled again, faster."]}, "run_times": ["r²SCAN+rVV10 relaxation, perturbation theory with a field and Allen–Feldman sums in our DFT code (102 atoms): 734 s on 16 vCPUs (AMD EPYC)."]}